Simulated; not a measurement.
{"formula": "YCrOTe2", "space_group": "C2/m", "property": "orbital make-up of the electronic states", "method": {"name": "r²SCAN, with Löwdin's projections of the states", "program": "our DFT code", "known_error": "In our tests on 61 crystals, our DFT code and VASP agreed within 0.05 eV on a centre and 1 point on a share nine times in ten, but another choice of orbitals often changes a share by 10 to 60% of itself, and typically moves a centre by 0.1 eV, or by 0.3 for an early metal's d and 0.7 for a metal's p."}, "notes": ["Our DFT code projects the states on free atoms' orbitals, made orthogonal by Löwdin's method, and our own script averages over energy, so counts and shares are approximate.", "A shell's centre is the mean energy of the middle 80% of its filled states, over all its element's atoms, and its marks are the means around their 10% and 90% points. Its count includes its share of the bonds, so a formally empty shell has one too.", "What a shell has below the lowest energy that is counted, as in the 2s bands of N, O and F, is left out, so its count can be short.", "Energies are from the Fermi level, and states are counted down to −12 eV, or −17 for Te 5s. A shell may have gaps between its marks, so its centre is a mean and needn't be a level. Weight in a distant band can pull a mark far out, and the centre too.", "Densities of states are of both spins, and are converged to about 5%, except beside narrow peaks and in dips. Those at the Fermi level are averaged over about 0.1 eV, so beside a steep edge they take in its tail.", "The rest of the states lies in shells that aren't named, such as most elements' outer s, or in no orbital, as between the atoms. Most metals' empty p shells aren't projected on, so their neighbours' counts and shares take in part of that weight.", "The d shell of Y is wide enough to take in part of the neighbours' states, so its weight in the filled states and at the Fermi level can be too high.", "These states are calculated without spin–orbit coupling, which would split Te 5p.", "The remaining notes are on the crystal's structure and ground state.", "r²SCAN can give a metal moments that are too large, or that the real one lacks, and can choose the wrong order."], "values": {"filled_shells": {"Y 4d": {"electrons_per_atom": 1.5, "centre_eV": -4.47, "lower_mark_eV": -8.4, "upper_mark_eV": -1.6}, "Cr 3d": {"electrons_per_atom": 4.7, "centre_eV": -2.46, "lower_mark_eV": -4.9, "upper_mark_eV": -1.2}, "O 2p": {"electrons_per_atom": 4.9, "centre_eV": -5.15, "lower_mark_eV": -6.1, "upper_mark_eV": -3.2}, "Te 5s": {"electrons_per_atom": 1.8, "centre_eV": -11.47, "lower_mark_eV": -12.3, "upper_mark_eV": -8.7}, "Te 5p": {"electrons_per_atom": 4.5, "centre_eV": -3.0, "lower_mark_eV": -5.1, "upper_mark_eV": -1.1}}, "states_at_the_fermi_level_per_eV_per_atom": 0.23, "mean_states_per_eV_per_atom_in_ranges_from_the_fermi_level": {"−1.5 to 0 eV": 0.37, "−0.3 to 0 eV": 0.21, "0 to 0.3 eV": 0.2, "0 to 1.5 eV": 0.27}, "shares_at_the_fermi_level_percent": {"Te 5p": 48, "Cr 3d": 35, "Y 4d": 6, "Te 5s": 5, "O 2p": 1, "the rest": 4}, "states_at_the_fermi_level_per_eV_per_atom_of_its_element": {"Y 4d": 0.067, "Cr 3d": 0.4, "O 2p": 0.017, "Te 5s": 0.028, "Te 5p": 0.28}}, "structure": {"cell": {"a": 11.933, "b": 3.922, "c": 9.275, "beta": 95.44}, "sites": [["Y", "4i", 0.2104, 0, 0.3466], ["Cr", "2a", 0, 0, 0], ["Cr", "2d", 0, 0.5, 0.5], ["O", "4i", 0.3342, 0, 0.5467], ["Te", "4i", 0.0595, 0, 0.7089], ["Te", "4i", 0.351, 0, 0.9316]], "relaxed_in": "r²SCAN", "starting_structure": "a calculated one, made by putting other elements into a structure from the Materials Project or the Crystallography Open Database and relaxing it with the learned potential PET-OMat"}, "ground_state": {"method": "r²SCAN", "program": "our DFT code", "energy_above_hull_meV_per_atom": 118, "magnetic_order": "ferromagnetic"}, "notes_on_the_results": {"notes": ["Within 1.5 eV of the Fermi level the density of states, per eV and atom and averaged over about 0.1 eV, is highest (0.79) at the lower end of that range. Within 1.5 eV of the Fermi level it is lowest (0.15) at +0.30 eV."]}, "run_times": {"this_property": ["Our DFT code, r²SCAN single point with density of states (10 atoms, 400 k-points, 2,268-point k-mesh for the density of states, spin-polarised): 2.1 min on 16 vCPUs (AMD EPYC)."]}}